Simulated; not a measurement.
{"formula": "C17H12N2O", "space_group": "P-1", "property": "spin–orbit splittings at the band edges", "method": {"name": "r²SCAN with spin–orbit coupling", "program": "dft", "known_error": "In our tests on 11 semiconductors with no atom heavier than tellurium, r²SCAN's split-off energies were typically 5% under the measured ones (in Carrier and Wei, arXiv:cond-mat/0403409), while its gaps are usually too narrow, and its spin splittings have had only one test against measurement (Sakano et al., arXiv:1205.3005)."}, "notes": ["The bands, and so the gap, were made self-consistent with spin–orbit coupling, with no atom moved.", "The crystal has an inversion, which with time reversal keeps every level twofold, so no band's spins are split.", "Coordinates of k are in the reciprocal axes of the conventional cell."], "caution": "The crystal's structure or ground state is in some doubt; see the notes after the results.", "values": {"r²SCAN_gap_without_the_coupling_eV": 1.97, "r²SCAN_gap_with_the_coupling_eV": 1.97, "valence_top_at": "zone-boundary point k = (0, 0, 0.5)", "conduction_bottom_at": "Γ", "valence_spin_splitting_meV": 0, "valence_spin_splitting_coefficient_α_eV_Å": 0, "conduction_spin_splitting_meV": 0, "conduction_spin_splitting_coefficient_α_eV_Å": 0}, "structure": {"cell": {"a": 6.863, "b": 9.302, "c": 10.83, "alpha": 98.78, "beta": 106.42, "gamma": 103}, "sites": [["C", "2i", 0.0331, 0.1174, 0.257], ["C", "2i", 0.0418, 0.9689, 0.2547], ["C", "2i", 0.0589, 0.1473, 0.8735], ["C", "2i", 0.1404, 0.2309, 0.3717], ["C", "2i", 0.1554, 0.9343, 0.3693], ["C", "2i", 0.2034, 0.4155, 0.9478], ["C", "2i", 0.2222, 0.4092, 0.0783], ["C", "2i", 0.253, 0.1957, 0.4861], ["C", "2i", 0.2452, 0.5574, 0.781], ["C", "2i", 0.2588, 0.0471, 0.4848], ["C", "2i", 0.2685, 0.5581, 0.916], ["C", "2i", 0.2675, 0.6414, 0.5854], ["C", "2i", 0.3007, 0.5419, 0.1767], ["C", "2i", 0.3195, 0.6718, 0.725], ["C", "2i", 0.347, 0.6899, 0.0189], ["C", "2i", 0.3622, 0.6827, 0.1474], ["C", "2i", 0.4464, 0.8208, 0.7939], ["H", "2i", 0.0578, 0.8491, 0.0754], ["H", "2i", 0.0585, 0.8564, 0.8319], ["H", "2i", 0.1346, 0.3465, 0.3729], ["H", "2i", 0.194, 0.1205, 0.9379], ["H", "2i", 0.1554, 0.4504, 0.7108], ["H", "2i", 0.1616, 0.8189, 0.3688], ["H", "2i", 0.1781, 0.3016, 0.104], ["H", "2i", 0.3347, 0.2839, 0.5759], ["H", "2i", 0.3115, 0.5359, 0.2775], ["H", "2i", 0.3442, 0.0181, 0.5739], ["H", "2i", 0.3926, 0.8002, 0.9978], ["H", "2i", 0.4195, 0.7863, 0.2241], ["O", "2i", 0.1284, 0.293, 0.8469], ["N", "2i", 0.2219, 0.6144, 0.4713], ["N", "2i", 0.4498, 0.0571, 0.1511]], "relaxed_in": "r²SCAN+rVV10", "starting_structure": "a measured one from the Crystallography Open Database"}, "ground_state": {"method": "r²SCAN+rVV10", "program": "dft", "energy_above_hull_meV_per_atom": 273, "magnetic_order": "none"}, "notes_on_the_results": {"notes": ["Without the coupling, neither edge is a threefold level that lies clear of the other bands, so no split-off energy is given.", "The remaining notes are on the crystal's structure and ground state.", "Its volume ends 8% smaller than in the measured structure from which it began. The calculation leaves out thermal and zero-point expansion.", "In our tests on crystals of molecules, so narrow a gap in r²SCAN+rVV10 was typically 25 to 40% narrower than HSE06's, which may itself be too narrow."]}, "run_times": {"this_property": ["r²SCAN single point, 2 runs (64 atoms): 14 s (72 k-points) and 15 s (18 k-points) on 16 vCPUs.", "r²SCAN single point with band energies, 2 runs (64 atoms, 18 k-points): 21 s (bands at 45 k-points) and 36 s (bands at 79 k-points) on 16 vCPUs (Intel Xeon).", "r²SCAN+SOC single point with band energies (64 atoms, 18 k-points, with a search for the band edges over many further k-points): 33 s on 16 vCPUs (AMD EPYC).", "Together these used 32 vCPU-minutes."]}}